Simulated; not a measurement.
{"formula": "Na3Fe(AsO4)(BO3)", "space_group": "P2_1/m", "property": "orbital make-up of the electronic states", "method": {"name": "r²SCAN+U (U = 2.5 eV on Fe), with Löwdin's projections of the states", "program": "our DFT code", "known_error": "In our tests on eleven compounds of Cr to Ni, VASP's U, which acts on other orbitals than our DFT code's, gave the d states 1 to 9 points more of the valence edge, in one made the lowest empty state another band's, and moved the d states' centre up by up to 0.4 eV and the anion's p down by up to 0.6 in the five where those were compared, while another choice of orbitals often changes a share by 10 to 60% of itself."}, "notes": ["Our DFT code projects the states on free atoms' orbitals, made orthogonal by Löwdin's method, and our own script averages over energy, so counts and shares are approximate.", "A shell's centre is the mean energy of the middle 80% of its filled states, over all its element's atoms, and its marks are the means around their 10% and 90% points. Its count includes its share of the bonds, so a formally empty shell has one too.", "What a shell has below the lowest energy that is counted, as in the 2s bands of N, O and F, is left out, so its count can be short.", "Energies are from the valence-band top, and states are counted down to −12 eV, or −17 for As 4s. A shell may have gaps between its marks, so its centre is a mean and needn't be a level. Weight in a distant band can pull a mark far out, and the centre too.", "The U lowers the filled states of the shell that it acts on and raises the empty ones, so these figures depend on its size.", "The shares of the highest filled and the lowest empty state are means over any states that are degenerate with them. Those within 0.3 eV can differ, since a flatter band nearby can outweigh that state.", "The rest of the states lies in shells that aren't named, such as most elements' outer s, or in no orbital, as between the atoms. Most metals' empty p shells aren't projected on, so their neighbours' counts and shares take in part of that weight.", "The remaining notes are on the crystal's structure and ground state.", "In our tests on oxides, the gap in r²SCAN with a U missed measured ones by 0.5 eV on average, and was about as often too wide as too narrow.", "r²SCAN+U can choose the wrong magnetic order, or give one to a crystal that really has none."], "values": {"filled_shells": {"Fe 3d": {"electrons_per_atom": 5.6, "centre_eV": -6.1, "lower_mark_eV": -7.4, "upper_mark_eV": -2.3}, "B 2p": {"electrons_per_atom": 1.1, "centre_eV": -3.9, "lower_mark_eV": -5.4, "upper_mark_eV": -2.8}, "As 4s": {"electrons_per_atom": 0.5, "centre_eV": -9.52, "lower_mark_eV": -9.8, "upper_mark_eV": -7.3}, "As 4p": {"electrons_per_atom": 1.2, "centre_eV": -5.61, "lower_mark_eV": -7.1, "upper_mark_eV": -3.5}, "O 2p": {"electrons_per_atom": 5.1, "centre_eV": -2.99, "lower_mark_eV": -6.2, "upper_mark_eV": -1.0}}, "shares_within_0.3_eV_of_the_valence_band_top_percent": {"O 2p": 90, "Fe 3d": 8, "the rest": 2}, "shares_within_0.3_eV_of_the_conduction_band_bottom_percent": {"Fe 3d": 90, "O 2p": 7, "the rest": 2}, "shares_of_the_highest_filled_state_percent": {"O 2p": 90, "Fe 3d": 8, "the rest": 2}, "shares_of_the_lowest_empty_state_percent": {"Fe 3d": 91, "O 2p": 6, "As 4p": 1, "As 4s": 1, "the rest": 1}}, "structure": {"cell": {"a": 5.257, "b": 6.745, "c": 8.98, "beta": 91.07}, "sites": [["Na", "2e", 0.2427, 0.25, 0.0732], ["Na", "4f", 0.2448, 0.0022, 0.7572], ["Fe", "2e", 0.7761, 0.25, 0.6698], ["B", "2e", 0.728, 0.25, 0.9384], ["As", "2e", 0.2884, 0.25, 0.4235], ["O", "2e", 0.1331, 0.25, 0.585], ["O", "2e", 0.5277, 0.25, 0.8328], ["O", "2e", 0.6059, 0.25, 0.4646], ["O", "2e", 0.6937, 0.25, 0.0857], ["O", "2e", 0.9642, 0.25, 0.8704], ["O", "4f", 0.2149, 0.0543, 0.3139]], "relaxed_in": "r²SCAN+U (U = 2.5 eV on Fe)", "starting_structure": "a calculated one from the Materials Project"}, "ground_state": {"method": "r²SCAN+U", "program": "our DFT code", "energy_above_hull_meV_per_atom": 27, "magnetic_order": "antiferromagnetic"}, "run_times": {"this_property": ["Our DFT code, r²SCAN+U single point with density of states (52 atoms, 45 k-points, 396-point k-mesh for the density of states, spin-polarised): 10 min on 16 vCPUs (Intel Xeon)."]}}